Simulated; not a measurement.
{"formula": "AgBiCoF6", "space_group": "P-31c", "property": "refractive index and optical absorption", "method": {"name": "r²SCAN+U by independent particles, moved to HSE06's gap, without excitons, local fields, phonons or spin–orbit coupling", "program": "dft", "known_error": "We have no test on magnets, and in our tests on 54 other crystals with direct gaps over 1.2 eV, it missed the refractive index measured below the gap by 3% on average."}, "notes": ["In a magnet one shift for all transitions is crude, and those within an ion's own shell, which colour many such crystals, are missing. If p, d or f levels of Bi form a band edge, spin–orbit coupling mixes them, which can brighten a weak or forbidden transition, though not one that parity forbids, and can shrink the spread between polarisations.", "Spin–orbit coupling, which is left out, narrows the band gap by an estimated 0.45 eV, and may move the onsets by as much.", "The onsets share the error of HSE06's gap. In our tests on 44 magnetic insulators of 3d metals, HSE06 missed the measured gap, mostly an edge of absorption, by 0.7 eV on average, and was usually too wide.", "Coordinates of k are in the reciprocal axes of the conventional cell.", "The remaining notes are on the crystal's structure and ground state.", "In our tests on five chlorides and bromides, the gap in r²SCAN with a U was up to 1.5 eV too narrow. We have tested no fluoride, whose gap may be several eV too narrow.", "With spin–orbit coupling a gap in r²SCAN+U is usually too narrow, so it needn't be nearer the real one than the gap without.", "r²SCAN+U can choose the wrong magnetic order, or give one to a crystal that really has none."], "caution": "The crystal's structure or ground state is in some doubt; see the notes after the results.", "values": {"refractive_index_at_long_wavelengths": 1.67, "electronic_permittivity": 2.79, "refractive_index_at_589_nm": 1.7, "refractive_index_at_589_nm_by_polarisation": {"across c": 1.72, "along c": 1.65}, "birefringence_at_long_wavelengths": 0.063, "birefringence_at_589_nm": 0.065, "abbe_number": 36, "onset_of_direct_absorption_at_1_per_μm_eV": 4.61, "onset_above_band_gap_eV": 0.54, "onset_of_direct_absorption_at_10_per_μm_eV": 4.82, "direct_absorption_at_589_nm_per_μm": 0, "efficiency_of_an_ideal_solar_cell_0.5_μm_thick_by_direct_absorption_percent": 0.0}, "structure": {"cell": {"a": 5.863, "c": 9.275}, "sites": [["Ag", "2b", 0, 0, 0], ["Bi", "2c", "1/3", "2/3", 0.25], ["Co", "2d", "2/3", "1/3", 0.25], ["F", "12i", 0.029, 0.376, 0.6341]], "relaxed_in": "r²SCAN+U (U = 2.3 eV on Co)", "starting_structure": "a calculated one from the Alexandria database"}, "ground_state": {"method": "r²SCAN+U", "program": "dft", "energy_above_hull_meV_per_atom": 97, "magnetic_order": "antiferromagnetic", "kind_of_order_is_decided_in_this_method": false}, "notes_on_the_results": {"notes": ["Every transition is moved up by 1.19 eV, which makes the least direct gap 4.31 eV, as in HSE06. The band gap in HSE06 is 4.07 eV, and without phonons nothing is absorbed between the two.", "The transition across r²SCAN+U's least direct gap, at a point near k = (0, 0, 0.07), is weak: its Kane energy 2|p|²/m is 0.01 eV, as a mean over polarisations (0.02 across c and 0.00 along c). That is summed over the 2 transitions within about 0.03 eV of the lowest. The first transition at that point whose mean Kane energy is 1 eV or more lies 1.64 eV higher.", "Direct absorption that is under 1 per μm, but can still matter in a thick piece, begins at the least direct gap of 4.31 eV.", "Some polarisation reaches 1 per μm at 4.56 eV, and at 4.68 eV all of them do, a spread of 0.12 eV. By axis, it is first reached at 4.68 eV across c and 4.56 eV along c.", "Up to 11 eV, the mean ε₂, smoothed by 0.1 eV, has peaks of 2.6 at 6.7 eV and 2.8 at 8.8 eV.", "The remaining notes are on the crystal's structure and ground state.", "The magnetic order is undecided, since the lowest states are too close to rank with confidence."]}, "run_times": {"this_property": ["HSE06 single point with band energies (18 atoms, 32 k-points, bands at 3 k-points, spin-polarised): 85 s on 16 vCPUs (AMD EPYC).", "r²SCAN+U single point with independent-particle optics (18 atoms, 196 k-points, 161 bands, k·p interpolation between the k-points, spin-polarised): 75 s on 16 vCPUs (AMD EPYC).", "r²SCAN+U single point with independent-particle optics (18 atoms, 196 k-points, 1 k-point for the optics, 40 empty bands, spin-polarised): 52 s on 16 vCPUs (AMD EPYC).", "Together these used 57 vCPU-minutes."]}}